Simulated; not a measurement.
{"formula": "CaF2", "space_group": "Fm-3m", "property": "relaxed structure and formation energy", "method": {"name": "r²SCAN", "program": "dft", "known_error": "On oxides and halides in our tests, it missed measured formation enthalpies by 0.07 eV per atom and volumes by 1% on average. Its competing phases and elements may have used one too. Put on one zero, their energies agreed within 0.13 meV per atom in nine of ten, but about one magnetic run in fifty ended in another state."}, "notes": ["A learned potential took the relaxation's first steps, and DFT finished it. No distortion of lower symmetry was looked for, except any that an order of spins or orbitals brings, so the crystal may be unstable against one.", "The hull is built from a list of measured and predicted phases of these elements, in the same method. Most of those were relaxed by a learned potential and then loosely by DFT, which in a few left the potential's cell as it was.", "The formation energy is relative to fcc Ca and F₂ molecules.", "The gap of a halide in r²SCAN is typically 25 to 35% too narrow, by our tests."], "structure": {"cell": {"a": 5.44}, "sites": [["Ca", "4a", 0, 0, 0], ["F", "8c", 0.25, 0.25, 0.25]], "relaxed_in": "r²SCAN", "before_relaxation": {"source": "a measured one from the Crystallography Open Database", "space_group": "Fm-3m", "cell": {"a": 5.463}, "sites": [["Ca", "4a", 0, 0, 0], ["F", "8c", 0.25, 0.25, 0.25]]}}, "values": {"formation_energy_eV_per_atom": -4.245, "energy_above_hull_meV_per_atom": 0, "cohesive_energy_eV_per_atom": 5.53, "band_gap_eV": 8.03, "gap_is_direct": false, "least_direct_gap_eV": 8.29, "density_g_per_cm3": 3.22, "volume_Å3_per_atom": 13.41, "magnetic_order": "none", "dimensions_of_bonding": 3, "is_polar": false, "nearest_neighbours_Å": {"Ca–F": 2.36}, "neighbours": {"Ca": "8 F at 2.36 Å [CaF₈ cube]", "F": "4 Ca at 2.36 Å"}, "shortest_distances_of_other_pairs_Å": {"Ca–Ca": 3.85}, "lowest_mixture_of_other_formulas": [{"formula": "CaF3", "space_group": "P2_1/m", "share_of_atoms": 0.8, "formation_energy_eV_per_atom": -3.108, "structure_is_by_analogy": true}, {"formula": "Ca2F", "space_group": "Cm", "share_of_atoms": 0.2, "formation_energy_eV_per_atom": -1.997, "structure_is_from": "the Materials Project"}], "energy_above_that_mixture_meV_per_atom": -1359}, "measured": ["Measured at 298 K: a = 5.463 Å (Schreyer et al., Journal of Applied Crystallography, 2014; COD 2300449). The relaxed volume is 1.3% smaller.", "The measured enthalpy of formation is −4.219 eV per atom, at 298 K, from the enthalpy of precipitation, taken here to be of the form with space group Fm-3m (Finch et al., Canadian Journal of Chemistry, 1968).", "The measured band gap is 12.1 eV, at an unstated temperature, taken here to be of the form with space group Fm-3m (quoted by Osanloo et al., Nature Communications, 2021).", "Another published value of the band gap is 11.8 ± 0.1 eV, at 298 K, by two-photon excitation, on a single crystal, taken here to be of the form with space group Fm-3m (quoted by Rodnyi, Physics of the Solid State, 2024).", "The measured least direct gap is 12.1 eV, at an unstated temperature, by ultraviolet reflectance (quoted by Cadelano and Cappellini, arXiv:1107.5962, 2011).", "The measured optical gap is 11.11 eV, the resonance of the exciton at Γ, at room temperature, by ultraviolet reflectance, on a single crystal, taken here to be of the form with space group Fm-3m (Letz et al., arXiv:cond-mat/0306510, 2003).", "The measured bulk modulus is 84.5 GPa, at 298 K, by ultrasonic pulse superposition, on a single crystal (Jones, thesis, 1976).", "The measured isotropic shear modulus is 42.7 GPa, at 298 K, by ultrasonic pulse superposition, on a single crystal (Jones, thesis, 1976).", "The measured isotropic Young's modulus is 110 GPa (quoted by Sanghera et al., Materials, 2012).", "The measured hardness is 1.87 GPa, a Vickers hardness, under a 50 g load, by indentation, on a single crystal (Newberg et al., NTIS Report AD-A023 460, 1976).", "The measured Debye temperature is 514 K, from the elastic constants, on a single crystal (Huffman and Norwood, Physical Review, 1960).", "The measured melting point is 1691 K (quoted by Shang et al., arXiv:2505.10692, 2025).", "The measured heat capacity is 22.9 J/(K·mol of atoms), at 300 K (quoted by Nath et al., arXiv:1603.06924, 2016).", "The measured standard entropy is 22.83 J/(K·mol of atoms), at 298 K, from a thermochemical table (quoted by the CRC Handbook of Chemistry and Physics, 2000).", "The measured linear thermal expansion is 18.85 × 10⁻⁶/K, at 273 K (quoted by Xiao et al., arXiv:2202.11041, 2022).", "The measured Grüneisen parameter is 1.83, from expansion, bulk modulus and heat capacity (assessed by Jones, thesis, 1976).", "The measured thermal conductivity of the lattice is 9.7 W/(m K), at room temperature, by a dynamic two-strip method (quoted by Faraji et al., arXiv:2102.06745, 2021).", "The measured static permittivity is 6.8, at 300 K, by the method of substitution, on single crystals (Andeen et al., Journal of Applied Physics, 1971).", "The measured electronic permittivity is 2.05, at 300 K, by infrared reflectivity, on a single crystal (Aleshchenko et al., arXiv:2012.01962, 2020).", "The measured refractive index is 1.429, for light of 1 μm, at 295 K, by minimum-deviation refractometry, on a single crystal (Leviton et al., arXiv:0805.0096, 2008).", "The measured isotropic chemical shift of its F atoms is −108 ppm, relative to CFCl₃, by magic-angle-spinning NMR (Sadoc et al., arXiv:1105.1645, 2011).", "The measured lowest 4f–5d absorption of dilute Ce³⁺ in this crystal is 4.04 eV (assessed by Dorenbos, Journal of Materials Chemistry C, 2023).", "The measured elastic constants are C₁₁ = 165.1 GPa and C₄₄ = 33.8 GPa, at 298 K, by ultrasonic pulse superposition, on a single crystal (Jones, thesis, 1976).", "The measured elastic constant C₁₂ is 44.5 GPa, at room temperature, on a single crystal (quoted by Yousefpour and Bhattacharya, arXiv:2612.09144, 2026).", "A measured enthalpy of formation is usually for about 298 K, and from the elements in their standard states. It includes zero-point motion and the heat that the compound and its elements take up from 0 K, which a calculated formation energy leaves out.", "A measured gap includes the effects of vibrations and of spin–orbit coupling, which usually narrow it, and an optical one is lower again by the exciton's binding. Where the gap is indirect, a value that isn't said to be direct or indirect may be the lowest direct gap.", "Measured: band gap 11.6 eV.", "Measured: band gap 12.0 eV (298 K).", "Measured: band gap 11.8 eV.", "Measured: cohesive energy 1548 kJ/mol (enthalpy of atomization).", "Measured: cohesive energy 5.35 eV per atom.", "Measured: cohesive energy 370.6 kcal/mol, or 5.357 eV per atom.", "Measured: density 3.18 g/cm³ (cubic, 293 K).", "Measured: density 3.18 g/cm³ (natural).", "Measured: density 3.2 g/cm³ (fluorite, specific gravity).", "Measured: formation enthalpy -1228 kJ/mol (298 K).", "Measured: formation enthalpy -1220 kJ/mol, or -4.215 eV/atom (298 K).", "Measured: formation enthalpy -290.3 kcal/mol.", "Measured: smallest direct gap 12.1 eV (far-UV reflectance).", "Measured: volume 13.50 Å³/atom (100 K, diffraction).", "Measured: volume 13.59 Å³/atom (298 K, diffraction)."], "notes_on_the_results": {"notes": ["Through its 8 F, Ca shares edges with 12 Ca.", "Only estimates put some other structures of this formula higher, so one may still be lower. They rest partly on a stored DFT result in the DFT code's r²SCAN+rVV10, shifted by a fit to the scale of the DFT code's r²SCAN, and partly on a structure that a learned potential relaxed, and DFT didn't. The nearest are in space groups Pnma and P4_2/mnm, and are estimated to lie about 25 and 85 meV per atom higher.", "The relaxed crystal is itself among the listed phases, one from the Materials Project, and the Materials Project or the COD lists a sample in its space group.", "No moments survive from a start with parallel spins.", "The band gap is indirect, from X to Γ. The least direct gap lies at Γ."]}, "run_times": {"relaxation_and_ground_state": ["r²SCAN single point, 2 runs (3 atoms): 4 s (6×6×6 k-mesh, spin-polarised) and 5 s (1,024 k-points) on 4 vCPUs (Intel Xeon).", "r²SCAN relaxation (3 atoms, 6×6×6 k-mesh, 4 steps): 4 s on 4 vCPUs (Intel Xeon).", "r²SCAN single point with band energies, 2 runs (3 atoms, 6×6×6 k-mesh): 4 s (bands at 68 k-points) and 7 s (bands at 12 k-points) on 4 vCPUs (Intel Xeon).", "Together these used 96 vCPU-seconds."]}}